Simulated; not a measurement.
{"formula": "Sr3Ti2O7", "space_group": "I4/mmm", "property": "Raman spectrum", "method": {"name": "harmonic modes at Γ, from force constants, Born charges and Raman tensors by perturbation theory in r²SCAN, with Placzek's formula for a powder's areas at 532 nm and 300 K, off resonance", "program": "The DFT code, with our own scripts for the modes, their symmetries and their areas", "known_error": "In our tests on 40 insulators, half of 110 measured Raman lines were met within 1.4%, and nine in ten within 7%; the line of largest area was the one that is measured strongest in 8 of 10 crystals (whose spectra we took from memory), and no efficiency was set against a measured one."}, "notes": ["Strongest means of largest area. Widths aren't calculated, and a narrow line may stand taller.", "The remaining notes are on the crystal's structure and ground state.", "The gap in r²SCAN is typically 20 to 30% too narrow, by our tests."], "caution": "Some of these results are doubtful; see the notes after them.", "structure": {"cell": {"a": 3.903, "c": 20.343}, "sites": [["Sr", "2a", 0, 0, 0], ["Sr", "4e", 0, 0, 0.1843], ["Ti", "4e", 0, 0, 0.4024], ["O", "2b", 0, 0, 0.5], ["O", "4e", 0, 0, 0.3065], ["O", "8g", 0, 0.5, 0.0961]], "relaxed_in": "r²SCAN", "starting_structure": "a measured one from the Crystallography Open Database"}, "values": {"lines_allowed_by_symmetry": 10, "strongest_line_cm-1": 627, "strongest_line_percent_of_area": 40, "strongest_line_efficiency_1e-9_per_cm_per_sr": 180, "total_efficiency_1e-9_per_cm_per_sr": 450, "lines": [{"frequency_cm-1": 85, "symmetry": "Eg", "area_percent_of_strongest": 9, "kinetic_energy_and_motion": "Sr 67%, Ti 30%"}, {"frequency_cm-1": 166, "symmetry": "Eg", "area_percent_of_strongest": 8, "kinetic_energy_and_motion": "Ti 61%, Sr 20%, O 19%; stretches Ti–O"}, {"frequency_cm-1": 173, "symmetry": "Eg", "area_percent_of_strongest": 20, "kinetic_energy_and_motion": "O 81%"}, {"frequency_cm-1": 180, "symmetry": "A1g", "area_percent_of_strongest": 43, "kinetic_energy_and_motion": "Sr 89%"}, {"frequency_cm-1": 241, "symmetry": "A1g", "area_percent_of_strongest": 5, "kinetic_energy_and_motion": "Ti 53%, O 38%"}, {"frequency_cm-1": 263, "symmetry": "Eg", "area_percent_of_strongest": 6, "kinetic_energy_and_motion": "O 98%"}, {"frequency_cm-1": 494, "symmetry": "A1g", "area_percent_of_strongest": 57, "kinetic_energy_and_motion": "O 82%, Ti 18%"}, {"frequency_cm-1": 627, "symmetry": "A1g", "area_percent_of_strongest": 100, "kinetic_energy_and_motion": "O 72%, Ti 27%; stretches Ti–O"}], "other_lines_cm-1": [308, 526], "optical_modes_by_where_symmetry_allows_them": {"Raman": "4A1g + B1g + 5Eg", "infrared": "5A2u + 6Eu", "neither Raman nor infrared": "B2u"}, "mean_electronic_permittivity": 4.91}, "measured": ["Measured: electronic permittivity 4.7 (powder, infrared reflectivity fit)."], "ground_state": {"method": "r²SCAN", "program": "dft", "energy_above_hull_meV_per_atom": 0, "magnetic_order": "none"}, "notes_on_the_results": {"notes": ["Of the 10 lines, 8 are described in full. What is described has about 99% of the area, and takes in the 8 strongest.", "With a least direct gap of only 2.62 eV in r²SCAN, the Raman strengths are rough, and in our test a gap of 1.2 eV gave ZnO the wrong strongest line. They grow fast as a gap narrows, so any error in the gap shows in them, and a laser of 2.33 eV that is near the real gap, or above it, gives other strengths, by resonance.", "A separate calculation of its harmonic spectrum, by frozen waves, found no imaginary mode at its own wavevectors."]}, "run_times": {"this_property": ["r²SCAN DFPT Γ-point phonons, permittivity and Born charges with their ground state (12 atoms, 100 k-points, 240-point k-mesh for the field's response in a reduced basis): 6.0 min on 16 vCPUs (AMD EPYC).", "r²SCAN DFPT Raman tensors and χ⁽²⁾ with their ground state (12 atoms, 64 k-points, 1,536-point k-mesh for the field's response in a reduced basis): 61 min on 32 vCPUs (AMD EPYC).", "Together these used 34 vCPU-hours."]}}